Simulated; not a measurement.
{"formula": "LuNbO4", "space_group": "I4_1/a", "property": "refractive index and optical absorption", "method": {"name": "r²SCAN by independent particles, moved to HSE06's gap, without excitons, local fields, phonons or spin–orbit coupling", "program": "dft", "known_error": "In our tests on 54 crystals with direct gaps over 1.2 eV, it missed the refractive index measured below the gap by 3% on average, while Abbe numbers were about a quarter too high, and absorption near the edge was often only half the measured."}, "notes": ["r²SCAN puts lutetium's filled 4f level too high, so it may form the valence top here or mix into it, where a real crystal's doesn't.", "The onsets share the error of HSE06's gap. In our tests on 35 oxides of early transition metals to which it gave over 4 eV, HSE06's gap was always wider than the measured one, mostly an edge of absorption, by 1.0 eV on average.", "The remaining notes are on the crystal's structure and ground state.", "In a wide-gap oxide of Ti, V, Nb, Ta, Mo or W, the gap in r²SCAN is typically 0 to 15% below the measured edge of absorption, by our tests."], "values": {"refractive_index_at_long_wavelengths": 2.13, "electronic_permittivity": 4.52, "refractive_index_at_589_nm": 2.17, "refractive_index_at_589_nm_by_polarisation": {"across c": 2.2, "along c": 2.1}, "birefringence_at_long_wavelengths": 0.093, "birefringence_at_589_nm": 0.101, "abbe_number": 38, "onset_of_direct_absorption_at_1_per_μm_eV": 5.55, "onset_above_band_gap_eV": 0.2, "onset_of_direct_absorption_at_10_per_μm_eV": 5.73, "direct_absorption_at_589_nm_per_μm": 0, "efficiency_of_an_ideal_solar_cell_0.5_μm_thick_by_direct_absorption_percent": 0.0}, "structure": {"origin_choice": 2, "cell": {"a": 5.134, "c": 10.816}, "sites": [["Lu", "4a", 0, 0.25, 0.125], ["Nb", "4b", 0, 0.25, 0.625], ["O", "16f", 0.1828, 0.0024, 0.2845]], "relaxed_in": "r²SCAN", "starting_structure": "a guess, made by putting other elements into another crystal's structure, and relaxing or resizing it with learned potentials"}, "ground_state": {"method": "r²SCAN", "program": "dft", "energy_above_hull_meV_per_atom": 0, "magnetic_order": "none"}, "notes_on_the_results": {"notes": ["Every transition is moved up by 1.15 eV, which makes the least direct gap 5.45 eV, as in HSE06. The band gap in HSE06 is 5.35 eV, and without phonons nothing is absorbed between the two.", "The transition across r²SCAN's least direct gap, at Γ, is forbidden or nearly so: its Kane energy 2|p|²/m is under 0.01 eV. The first transition at that point whose mean Kane energy is 1 eV or more lies 0.57 eV higher.", "Some polarisation reaches 1 per μm at 5.52 eV, and at 5.67 eV all of them do, a spread of 0.15 eV. By axis, it is first reached at 5.52 eV across c and 5.67 eV along c.", "Up to 12 eV, the mean ε₂, smoothed, has peaks of 6.1 at 6.4 eV, 7.3 at 9.3 eV and 7.1 at 10.0 eV."]}, "run_times": {"this_property": ["HSE06 single point with band energies (12 atoms, 32 k-points, bands at 2 k-points): 10 s on 16 vCPUs (AMD EPYC).", "r²SCAN single point with independent-particle optics, 2 runs (12 atoms, 128 k-points): 11 s (1 k-point for the optics, 40 empty bands) and 2.5 min (53 empty bands) on 4 vCPUs (AMD EPYC).", "Together these used 13 vCPU-minutes."]}}